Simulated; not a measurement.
{"formula": "Ni8GeSi2", "space_group": "Immm", "property": "band gap", "method": {"name": "HSE06, without phonons or spin–orbit coupling", "program": "dft", "known_error": "In our tests HSE06 closed several narrow gaps, of up to 0.3 eV, and an optical one of 0.75 eV. A zero can also be false where the real crystal has a lower symmetry."}, "structure": {"cell": {"a": 3.634, "b": 6.264, "c": 10.668}, "sites": [["Ni", "4g", 0, 0.3023, 0], ["Ni", "4i", 0, 0, 0.1504], ["Ni", "8l", 0, 0.2241, 0.3369], ["Ge", "2b", 0, 0.5, 0.5], ["Si", "4j", 0.5, 0, 0.3145]], "relaxed_in": "r²SCAN", "starting_structure": "a calculated one from the Alexandria database"}, "values": {"band_gap_eV": 0.0}, "ground_state": {"method": "r²SCAN", "program": "dft", "energy_above_hull_meV_per_atom": 32, "band_gap_eV": 0.0, "magnetic_order": "none"}, "run_times": {"this_property": ["HSE06 single point with band energies (11 atoms, 135 k-points, bands at 12 k-points): 29 s on 16 vCPUs (AMD EPYC)."]}}